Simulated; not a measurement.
{"formula": "Sc3AlN2", "space_group": "P6_3/mmc", "property": "surface energy and work function", "of": {"face": "(1 0 -1 0)", "termination": "0.5 Al (out of ScAl), with Sc (out of ScN) at 0.92 Å, N (out of ScN) at 1.85 Å, ScAl0.5 (out of ScAl) at 2.77 Å and ScN at 3.69 Å beneath it as cut"}, "method": {"name": "r²SCAN on a slab", "program": "dft", "known_error": "In our r²SCAN tests, work functions were 0.2 eV too low on average and up to 0.7 (37 faces of 16 crystals), and five elements' mean surface energies within 21% of measurement; compounds' are untested."}, "notes": ["The surface stress is rough: in our test on one face of a metal, it went from 0.8 to 1.9 N/m with the mesh and the thickness.", "The cut isn't flat, but goes round some atoms.", "The cut breaks 31.7 Sc–Sc (3.11 to 3.20 Å), 12.7 Sc–N (2.19 to 2.28 Å), 6.3 Al–Al (3.20 Å) and 6.3 Sc–Al (3.04 Å) bonds per nm², for the two new faces together.", "The slab is bare and stoichiometric. A learned potential (PET-OMat) chose its cut and starting positions, from which r²SCAN relaxed it. A reconstruction may have been missed, and no other thickness was tried."], "values": {"surface_energy_J_per_m2": 1.38, "work_function_eV": 3.09, "tensile_surface_stress_averaged_over_directions_N_per_m": 1.3, "outer_atoms_move_out_from_slab_middle_A": {"Al": -0.43}}, "structure": {"cell": {"a": 3.196, "c": 19.712}, "sites": [["Sc", "2a", 0, 0, 0], ["Sc", "4f", "1/3", "2/3", 0.1271], ["Al", "2b", 0, 0, 0.25], ["N", "4f", "1/3", "2/3", 0.5678]], "relaxed_in": "r²SCAN", "starting_structure": "a calculated one from the Open Quantum Materials Database", "slab": {"atoms": 48, "thickness_A": 11.1, "surface_cell": {"a": 3.2, "b": 19.71, "gamma": 90.0}}}, "ground_state": {"method": "r²SCAN", "program": "dft", "energy_above_hull_meV_per_atom": 59, "magnetic_order": "none"}, "run_times": {"this_property": ["The learned potential PET-OMat, first guess at the structure, which DFT may not use (12 atoms): 8 s on 4 vCPUs (AMD EPYC).", "The learned potential PET-OMat, screening and relaxations of candidate slabs, 4 runs: from 34 s (at most 112 atoms, 1 face) to 2.9 min (at most 112 atoms, 13 faces) on 16 vCPUs (AMD EPYC), summing to 7.7 min.", "r²SCAN relaxation in a fixed cell, 2 runs (48 atoms, 24 k-points, cell with vacuum): 1.7 min (7 steps) and 2.7 min (6 steps) on 16 vCPUs (Intel Xeon).", "r²SCAN relaxation in a fixed cell (12 atoms, 144 k-points, cell with vacuum, 5 steps): 29 s on 4 vCPUs (Intel Xeon 6975P-C).", "r²SCAN single point (48 atoms, 51 k-points, cell with vacuum): 4 s on one H100 GPU.", "r²SCAN single point, 2 runs: 14 s (12 atoms, 1,224 k-points) and 2.2 min (48 atoms, 51 k-points, cell with vacuum) on 16 vCPUs.", "r²SCAN single point, 3 runs (12 atoms): from 16 s (1,156 k-points) to 64 s (1,224 k-points) on 4 vCPUs, summing to 98 s.", "Together these used 4.0 vCPU-hours and 4 s of an H100.", "These runs were for 3 cuts of its faces together."]}}